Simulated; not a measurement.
{"formula": "FeAl2", "space_group": "Fd-3m", "property": "optical response and colour of a metal", "method": {"name": "r²SCAN", "program": "dft", "known_error": "In our tests on 21 metals, its reflectance near 633 nm missed the measured one by 4 percentage points in the median, but by 19 to 28 in copper, TiN and AuAl₂, and in an earlier test by 38 in VN."}, "notes": ["The spectrum is that of independent particles, without local fields or spin–orbit coupling. The free electrons' damping isn't calculated, but taken as 0.1 eV. The transitions between bands are smeared by 0.1 eV, and their lifetimes, which would smooth peaks and dips, are left out.", "A reflectance is a flat surface's at normal incidence, and the colour is that of its mirror reflection in daylight. They and ε are means over polarisations. The film is free-standing and has that mean ε, and the sunlight is AM1.5G. The sphere is far smaller than the wavelength, and a value for a range is a mean over photon energy. The dip is the lowest clear local minimum from 390 to 750 nm, and its place is only rough.", "These are the figures of the magnetic order that is given, and can change much with that order. The plasma energy and colour can be far off if the moments are false.", "The lowest plasmon is taken as the first energy at which ε₁ rises through zero with an ε₂ under 2, or under 5 if that zero is sharp. The strongest peak of energy loss can lie far higher. Over 8 eV ε₁ often grazes zero, so the plasmon can be many eV wide, and another zero could have counted. Its energy hasn't been tested against measurement.", "The remaining notes are on the crystal's structure and ground state.", "r²SCAN puts the magnetic metals Cr, Fe and Co too low in energy beside many of their compounds, so one that has been made can seem unstable, most of all where that element is among its competing phases.", "r²SCAN can give a metal moments that are too large, or that the real one lacks, and can choose the wrong order."], "values": {"unscreened_plasma_energy_of_free_electrons_eV": 1.16, "lowest_plasmon_eV": 18.67, "interband_onset_eV": null, "reflectance_percent": {"450 nm": 47, "550 nm": 53, "633 nm": 54, "650 nm": 52}, "permittivity_at_633_nm": {"ε1": 7.7, "ε2": 25}, "dip_in_reflectance": {"wavelength_nm": 470, "reflectance_percent": 44}, "interband_ε2": {"0.5 eV": 35, "0.75 eV": 35, "1 eV": 35, "1.25 eV": 41, "1.5 eV": 30, "2 eV": 25, "3 eV": 20, "5 eV": 13}, "colour_CIELAB": {"L*": 77, "a*": 0, "b*": 6, "C*": 6}, "sunlight_absorbed_by_an_opaque_piece_percent": 45, "daylight_through_a_10_nm_film_percent": 21, "absorption_of_a_small_sphere_in_water_um2_per_um3": {"400 to 700 nm": 11, "700 to 1350 nm": 3.9}, "mean_interband_ε2_from_800_to_2500_nm": 36}, "structure": {"origin_choice": 2, "cell": {"a": 10.94}, "sites": [["Fe", "32e", 0.217, 0.217, 0.217], ["Al", "16c", 0, 0, 0], ["Al", "48f", 0.4248, 0.125, 0.125]], "relaxed_in": "r²SCAN", "starting_structure": "a calculated one from the Open Quantum Materials Database"}, "ground_state": {"method": "r²SCAN", "program": "dft", "energy_above_hull_meV_per_atom": 69, "magnetic_order": "antiferromagnetic"}, "notes_on_the_results": {"notes": ["The mean ε₁ first rises through zero at 3.46 eV, but with an ε₂ of 16 that is too damped to count as a plasmon. The lowest zero that is sharp, or has little loss, is the plasmon at 18.67 eV.", "Up to 8 eV, the mean ε₂ of the transitions between bands has local peaks of 45 at 1.2 eV and 20 at 3.1 eV. It is already over 1 at 0.3 eV, the lowest energy that is looked at, so no onset is given. A clear window, in which it stays under 1 just above the plasmon, is looked for only where the plasmon lies under 5 eV.", "Between 0.5 and 5 eV, a small sphere of it in water absorbs with its most prominent peak at 2.56 eV, where its cross-section for each volume is 15 μm² per μm³ and ε is 3.6 + 15i. By 5 eV that cross-section has risen further, to 40. The sphere's plasmon needs ε₁ near −3.5 and a small ε₂.", "The remaining notes are on the crystal's structure and ground state.", "The crystal lies 69 meV per atom above another structure of this formula, one built by analogy with a form of RuAl₂, in space group I4/mmm."]}, "run_times": {"this_property": ["r²SCAN single point with independent-particle optics (24 atoms, 7×7×7 k-mesh, 231 bands, k·p interpolation between the k-points, spin-polarised): 66 s on 16 vCPUs (AMD EPYC)."]}}